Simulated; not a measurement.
{"formula": "Y2Hf2O7", "space_group": "Fd-3m", "property": "infrared spectrum", "method": {"name": "r²SCAN, from the harmonic vibrations at Γ and the Born charges", "program": "dft", "known_error": "In our tests of r²SCAN on 200 measured infrared and Raman lines of 41 crystals, half of the frequencies were within 1.6% and nine in ten within 7%, soft ones worst, but no intensity was compared with a measurement."}, "notes": ["By symmetry, the optical modes are A1g + Eg + 4T2g, seen in Raman spectra alone; 7T1u, seen in infrared spectra alone; and 3A2u + 3Eu + 2T1g + 4T2u, seen in neither.", "Only a few kinds of bond are examined in naming a mode's motion, so it may also stretch others.", "The lines are at their harmonic, transverse frequencies. Stability away from Γ wasn't calculated. Intensities are areas, averaged over directions and for a mole of the formula as it's written. A relative one has the largest as 100, and is null where symmetry forbids the line. Only the main shares of the kinetic energy are given.", "The values leave out spin–orbit coupling.", "The remaining notes are on the crystal's structure and ground state.", "The gap in r²SCAN is typically 20 to 30% too narrow, by our tests."], "values": {"infrared_active_lines": 7, "strongest_line_cm-1": 305, "its_intensity_km_per_mol": 5900, "total_intensity_km_per_mol": 11571, "highest_polar_longitudinal_frequency_cm-1": 689, "lines": [{"frequency_cm-1": 48, "symmetry": "T2u", "relative_intensity": null, "raman_active": false, "kinetic_energy": "Y 98%"}, {"frequency_cm-1": 82, "symmetry": "T1u", "relative_intensity": 5, "raman_active": false, "kinetic_energy": "Y 48%, Hf 41%"}, {"frequency_cm-1": 96, "symmetry": "Eu", "relative_intensity": null, "raman_active": false, "kinetic_energy": "Y 86%"}, {"frequency_cm-1": 102, "symmetry": "Eu", "relative_intensity": null, "raman_active": false, "kinetic_energy": "Hf 59%, O 41%"}, {"frequency_cm-1": 103, "symmetry": "T2u", "relative_intensity": null, "raman_active": false, "kinetic_energy": "Hf 96%"}, {"frequency_cm-1": 135, "symmetry": "T1u", "relative_intensity": 42, "raman_active": false, "kinetic_energy": "Y 58%, O 32%"}, {"frequency_cm-1": 171, "symmetry": "T1u", "relative_intensity": 8, "raman_active": false, "kinetic_energy": "Hf 53%, Y 33%"}, {"frequency_cm-1": 204, "symmetry": "T1u", "relative_intensity": 0, "raman_active": false, "kinetic_energy": "O 87%"}, {"frequency_cm-1": 215, "symmetry": "A2u", "relative_intensity": null, "raman_active": false, "kinetic_energy": "Hf 97%"}, {"frequency_cm-1": 239, "symmetry": "T1g", "relative_intensity": null, "raman_active": false, "kinetic_energy": "O 100%"}, {"frequency_cm-1": 275, "symmetry": "A2u", "relative_intensity": null, "raman_active": false, "kinetic_energy": "Y 65%, O 32%"}, {"frequency_cm-1": 305, "symmetry": "T1u", "relative_intensity": 100, "raman_active": false, "kinetic_energy": "O 52%, Hf 28%, Y 21%"}, {"frequency_cm-1": 308, "symmetry": "T2u", "relative_intensity": null, "raman_active": false, "kinetic_energy": "O 97%"}, {"frequency_cm-1": 311, "symmetry": "T2g", "relative_intensity": null, "raman_active": true, "kinetic_energy": "O 100%"}, {"frequency_cm-1": 340, "symmetry": "Eg", "relative_intensity": null, "raman_active": true, "kinetic_energy": "O 100%"}, {"frequency_cm-1": 362, "symmetry": "Eu", "relative_intensity": null, "raman_active": false, "kinetic_energy": "O 50%, Hf 36%"}, {"frequency_cm-1": 396, "symmetry": "A2u", "relative_intensity": null, "raman_active": false, "kinetic_energy": "O 67%, Y 33%"}, {"frequency_cm-1": 400, "symmetry": "T1u", "relative_intensity": 3, "raman_active": false, "kinetic_energy": "O 92%"}, {"frequency_cm-1": 407, "symmetry": "T2g", "relative_intensity": null, "raman_active": true, "kinetic_energy": "O 100%"}, {"frequency_cm-1": 506, "symmetry": "A1g", "relative_intensity": null, "raman_active": true, "kinetic_energy": "O 100%"}, {"frequency_cm-1": 527, "symmetry": "T2g", "relative_intensity": null, "raman_active": true, "kinetic_energy": "O 100%"}, {"frequency_cm-1": 544, "symmetry": "T1u", "relative_intensity": 38, "raman_active": false, "kinetic_energy": "O 96%", "motion": "stretches Hf–O"}, {"frequency_cm-1": 624, "symmetry": "T1g", "relative_intensity": null, "raman_active": false, "kinetic_energy": "O 100%", "motion": "stretches Hf–O"}, {"frequency_cm-1": 627, "symmetry": "T2u", "relative_intensity": null, "raman_active": false, "kinetic_energy": "O 99%", "motion": "stretches Hf–O"}, {"frequency_cm-1": 800, "symmetry": "T2g", "relative_intensity": null, "raman_active": true, "kinetic_energy": "O 100%", "motion": "stretches Hf–O"}]}, "structure": {"origin_choice": 2, "cell": {"a": 10.457}, "sites": [["Y", "16c", 0, 0, 0], ["Hf", "16d", 0.5, 0.5, 0.5], ["O", "8a", 0.125, 0.125, 0.125], ["O", "48f", 0.4117, 0.125, 0.125]], "relaxed_in": "r²SCAN", "starting_structure": "a calculated one from the Materials Project"}, "ground_state": {"method": "r²SCAN", "program": "dft", "energy_above_hull_meV_per_atom": 34, "magnetic_order": "none"}, "notes_on_the_results": {"notes": ["The Born charges, as means over directions and each element's atoms, are 3.92 for Y, 5.35 for Hf and −2.65 for O. A line's dipole needn't follow from the mean Born charges, since their principal values run from −3.68 to −1.88 for O. A flat surface's strongest phonon polariton, at which the permittivity is −1, lies at 650 cm⁻¹."]}, "run_times": {"this_property": ["r²SCAN DFPT Γ-point phonons, permittivity and Born charges with their ground state (22 atoms, 3×3×3 k-mesh, further k-points of its own for the field's response): 45 s on 16 vCPUs (AMD EPYC)."]}}